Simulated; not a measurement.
{"property": "hyperfine couplings of a paramagnetic defect, as ESR and ENDOR would see them", "host": "silicon", "formula": "Si", "defect": "Sb on a site of Si next to a vacancy of Si", "symbol": "Sb_Si–v_Si", "charge": 0, "spin_S": "1/2", "method": "Every coupling is calculated by DFT, and not measured, in the plane-wave PAW program VASP 6.6.1 (a patched build), with the tensors as in Szász, Hornos, Marsman and Gali (Phys. Rev. B 88, 075202). Each is under its method's name: the screened hybrid HSE06; DD-PBE0, an unscreened hybrid with a share of 1/ε∞ = 0.089 of exact exchange (with ε∞ from HSE06 in our DFT code); the meta-GGA r²SCAN; or the GGA PBEsol. With less exact exchange a trapped carrier tends to spread further. The cell has 216 sites, on r²SCAN's lattice from our DFT code, with the Γ point alone, a cutoff of 400 eV and the PAW files Sb_d_GW and Si_GW. The starting structure and the spin came from an earlier search over sites, shapes and spins, in r²SCAN and HSE06 in our DFT code. HSE06 relaxed it at that spin, aiming at forces under 0.05 eV/Å. Each method was then made self-consistent at that one structure and spin, from HSE06's orbitals. To show the one k-point's error, which is probably smaller in the hybrids, PBEsol was also run on a 2×2×2 Monkhorst–Pack mesh. It leaves out the frozen core's polarisation at Sb and Si. The calculation is scalar-relativistic, with no spin–orbit coupling, and so has no g shift and no orbital term. It has no vibrations either. Nuclear spins, moments and abundances are from EasySpin's table, after Stone (IAEA INDC(NDS)-0658 and 0650).", "lab_check": "For nuclei other than transition-metal guests' own, the method passed its check against 73 measured couplings of 45 centres: HSE06's median error in a coupling's size was 7%, with 65 within 30%. DD-PBE0's was 7%, r²SCAN's 10% and PBEsol's 19%. HSE06's median error in 16 measured quadrupole couplings' sizes was 8%, and 58 of 71 centres had the point group of their source's model. Signs weren't checked, and many of the measured values were read from abstracts or from others' tables. Another 8 measured centres have no finished calculation.", "known_error": "In tests in HSE06 on a few centres, the largest coupling of the atom with the most spin changed by up to 7% in a cell twice as large (5 centres, in SiC, AlN, Si₃N₄ and HfO₂), by up to 3% with a higher cutoff and finer grids (9 centres), and by under 1% when relaxed further (10). In the first two of those tests, weaker couplings changed by up to 11% and 6%. All of those were at the Γ point. For five more centres in smaller cells of InGaZnO₄, In₂O₃ and ZnO, three of them at a mean-value point, the higher cutoff and finer grids changed none by over 4%. In narrower gaps the spin reaches further, and the errors are larger: for Se⁺ in Si, in PBEsol, 512 sites on a mesh changed the nearest Si's coupling by about 20%, and a weaker one by over a factor of two. Each PAW file was tested on a few small radicals or free ions, against all-electron X2C in PySCF in the same functional, with the coupling's operator by our own code. Each isotope below has VASP's error in a for the worst test with s-like spin, and for the worst with pure p or d spin, whose a comes from polarisation alone, where there was such a test. Those errors are percentages of the all-electron HSE06 value, and a positive one lies on the side away from zero. With p or d spin, much of r²SCAN's and PBEsol's difference from HSE06 in a is this error in the core's treatment, so b and the atoms' spins compare the functionals more fairly. The field gradients weren't tested in that way. Quadrupole couplings of B, Zn, Ga, Ge and In may be somewhat off. Searching 61 defects again, with three times the random moves, found a lower state at 7 of their 183 stable charges (4%).", "definitions": "Couplings are for H = S·A·I, with the state's whole spin S, and include the sign of the isotope's magnetic moment. The isotropic part a is the contact term. The axial part b is half of the dipolar principal value of largest size, so an axial tensor has a + 2b along its axis and a − b across it. At g = 2, 28.0 MHz splits a line by 1 mT. Vzz is the electric field gradient's principal value of largest size, and η is |Vxx − Vyy|/|Vzz|. In the methods other than HSE06, b and Vzz are from the principal values whose axes lie nearest to HSE06's. An atom's spin is the net spin, in electrons, of all the space that is nearer to it than to any other atom, so a vacancy's is shared among its neighbours. The parts by angular momentum are those within its PAW sphere, which misses much of a diffuse orbital and can take in some of a neighbour's. Places are in Å from the defect's middle. They and the axes are in the Cartesian frame of the primitive cell below. A small v is a vacancy.", "notes": ["Another state, with S = 3/2, was relaxed too, and in HSE06 lies 0.05 eV above this one, which is too close to tell which is the ground state."], "structure_in_HSE06": {"in_words": "One Sb lies 0.33 Å from a 4-fold site of Si, with 3 Si at 2.57 to 2.59 Å. A 4-fold site of Si is empty, 2.03 Å from the Sb.", "atoms_as_element_x_y_z_spin": ["Sb 0.61 0.58 -0.58 0.02", "Si -2.00 -1.64 -0.43 0.02", "Si -2.00 0.44 1.64 0.02", "Si 0.78 -1.95 1.95 0.52", "Si 2.20 2.21 0.60 0.00", "Si 2.20 -0.60 -2.21 0.00", "Si -0.62 2.19 -2.19 0.04"]}, "spin_on_all_atoms_by_element": {"HSE06": {"Sb": 0.02, "Si": 0.98}, "DD-PBE0": {"Sb": 0.02, "Si": 0.98}, "r²SCAN": {"Sb": 0.02, "Si": 0.98}, "PBEsol": {"Sb": 0.02, "Si": 0.98}, "PBEsol on the mesh": {"Sb": 0.03, "Si": 0.97}}, "isotopes": {"¹²¹Sb": {"I": "5/2", "γ/2π_MHz/T": 10.255, "Q_barn": -0.543, "natural_abundance_percent": 57.21, "tests_on_radicals": {"with s-like spin": {"all_electron_a_in_HSE06_MHz": 2781, "VASP's_error_percent": {"HSE06": 3, "r²SCAN": -2, "PBEsol": 7}}, "with pure p spin": {"all_electron_a_in_HSE06_MHz": -213, "VASP's_error_percent": {"HSE06": 0, "r²SCAN": 128, "PBEsol": -37}}, "VASP's_error_in_b_in_HSE06_percent": 0}}, "²⁹Si": {"I": "1/2", "γ/2π_MHz/T": -8.465, "natural_abundance_percent": 4.6832, "tests_on_radicals": {"with s-like spin": {"all_electron_a_in_HSE06_MHz": -416, "VASP's_error_percent": {"HSE06": 1, "r²SCAN": -5, "PBEsol": 2}}, "with pure p spin": {"all_electron_a_in_HSE06_MHz": -145, "VASP's_error_percent": {"HSE06": 3, "r²SCAN": -15, "PBEsol": 8}}, "VASP's_error_in_b_in_HSE06_percent": -1}}}, "about_the_shells": "No symmetry was imposed on the runs. The approximate point group has those of the crystal's operations that keep the nearby atoms within 0.07 Å (0.2 Å in a flexible network, if its bonds match), and the main spins and their couplings within 15%, in HSE06 or on a mesh if one was run. Spins and tensors are averaged over it, since the supercell and its k-point often have less symmetry than the defect. Where they split like nuclei by more than that, the group found is too low. A shell is the nuclei of one element that lie about as far from the defect's middle and whose principal values match within about 5% of the largest, by symmetry or by chance. Its values are their mean, and its place, neighbours and axis are those of one of them. Only the defect's own atoms, those with the most spin and the most strongly coupled are given, and none that lies nearly as close to the defect's image in the next cell. The values are for one frozen structure, whose spin can be gathered on fewer atoms than ESR finds. A real centre that hops or tunnels between like distortions shows their average, and one on another of the host's sites may differ.", "approximate_point_group": "Cs", "shells": [{"nucleus": "¹²¹Sb", "count": 1, "role": "the defect's own", "place_Å": "0.61 0.58 -0.58", "from_the_nearest_atom_with_the_most_spin_Å": 3.58, "neighbours": "3 Si at 2.57 to 2.59 Å", "spin_on_each_atom": {"HSE06": 0.022, "DD-PBE0": 0.022, "r²SCAN": 0.018, "PBEsol": 0.022, "PBEsol on the mesh": 0.027}, "spin_in_its_sphere_in_HSE06": {"s": 0.009, "p": 0.002, "d": 0.003}, "isotropic_a_MHz": {"HSE06": 396, "DD-PBE0": 388, "r²SCAN": 436, "PBEsol": 354, "PBEsol on the mesh": 355}, "axial_b_MHz": {"HSE06": -11.4, "r²SCAN": -12.5, "PBEsol": -4.19, "PBEsol on the mesh": -6.79}, "principal_values_in_HSE06_MHz": [418, 396, 373], "quadrupole_coupling_eQVzz/h_MHz": {"HSE06": 197, "DD-PBE0": 177, "r²SCAN": 188, "PBEsol": 152, "PBEsol on the mesh": 151}, "η_in_HSE06": 0.19}, {"nucleus": "²⁹Si", "count": 1, "role": "the one with the most spin in HSE06", "place_Å": "0.78 -1.95 1.95", "neighbours": "3 Si at 2.34 to 2.35 Å", "spin_on_each_atom": {"HSE06": 0.522, "DD-PBE0": 0.471, "r²SCAN": 0.509, "PBEsol": 0.386, "PBEsol on the mesh": 0.416}, "spin_in_its_sphere_in_HSE06": {"s": 0.037, "p": 0.174, "d": -0.001}, "isotropic_a_MHz": {"HSE06": -311, "DD-PBE0": -273, "r²SCAN": -336, "PBEsol": -240, "PBEsol on the mesh": -253}, "axial_b_MHz": {"HSE06": -55.8, "DD-PBE0": -50.7, "r²SCAN": -54.6, "PBEsol": -41.3, "PBEsol on the mesh": -44.2}, "principal_values_in_HSE06_MHz": [-423, -256, -255], "axis_of_b_in_HSE06": "-0.57 0.58 -0.58"}, {"nucleus": "²⁹Si", "count": 1, "place_Å": "0.75 -4.66 4.66", "from_the_nearest_atom_with_the_most_spin_Å": 3.83, "neighbours": "4 Si at 2.36 Å", "spin_on_each_atom": {"HSE06": 0.038, "DD-PBE0": 0.038, "r²SCAN": 0.038, "PBEsol": 0.036, "PBEsol on the mesh": 0.039}, "spin_in_its_sphere_in_HSE06": {"s": 0.003, "p": 0.014, "d": 0.001}, "isotropic_a_MHz": {"HSE06": -27.7, "DD-PBE0": -24.7, "r²SCAN": -29.7, "PBEsol on the mesh": -27.6}, "axial_b_MHz": {"HSE06": -4.96, "DD-PBE0": -4.87, "r²SCAN": -4.94, "PBEsol": -4.38, "PBEsol on the mesh": -4.6}, "principal_values_in_HSE06_MHz": [-37.6, -23.2, -22.2], "axis_of_b_in_HSE06": "0.58 -0.58 0.58"}, {"nucleus": "²⁹Si", "count": 2, "place_Å": "3.49 -4.66 1.95", "from_the_nearest_atom_with_the_most_spin_Å": 3.83, "neighbours": "4 Si at 2.35 to 2.36 Å", "spin_on_each_atom": {"HSE06": 0.035, "DD-PBE0": 0.035, "r²SCAN": 0.035, "PBEsol": 0.034, "PBEsol on the mesh": 0.036}, "spin_in_its_sphere_in_HSE06": {"s": 0.003, "p": 0.013, "d": 0.001}, "isotropic_a_MHz": {"HSE06": -26.1, "DD-PBE0": -24.2, "r²SCAN": -28.5, "PBEsol": -23.1, "PBEsol on the mesh": -25.9}, "axial_b_MHz": {"HSE06": -4.61, "DD-PBE0": -4.56, "r²SCAN": -4.62, "PBEsol": -4.14, "PBEsol on the mesh": -4.32}, "principal_values_in_HSE06_MHz": [-35.3, -21.9, -21.0], "axis_of_b_in_HSE06": "0.57 -0.57 0.59"}, {"nucleus": "²⁹Si", "count": 1, "place_Å": "-0.62 2.19 -2.19", "from_the_nearest_atom_with_the_most_spin_Å": 6.02, "neighbours": "3 Si at 2.34 to 2.35 Å and 1 Sb at 2.59 Å", "spin_on_each_atom": {"HSE06": 0.038, "DD-PBE0": 0.038, "r²SCAN": 0.041, "PBEsol": 0.036, "PBEsol on the mesh": 0.038}, "spin_in_its_sphere_in_HSE06": {"s": 0.002, "p": 0.015}, "isotropic_a_MHz": {"PBEsol": -11.2, "PBEsol on the mesh": -19.8}, "axial_b_MHz": {"HSE06": -4.99, "DD-PBE0": -5.05, "r²SCAN": -5.35, "PBEsol": -4.83, "PBEsol on the mesh": -4.7}, "principal_values_in_HSE06_MHz": [-26.5, -11.7, -11.4], "axis_of_b_in_HSE06": "-0.50 0.61 -0.61"}, {"nucleus": "²⁹Si", "count": 2, "place_Å": "-3.32 -0.54 -2.08", "from_the_nearest_atom_with_the_most_spin_Å": 5.92, "neighbours": "4 Si at 2.34 to 2.38 Å", "spin_on_each_atom": {"HSE06": 0.018, "DD-PBE0": 0.019, "r²SCAN": 0.02, "PBEsol": 0.019, "PBEsol on the mesh": 0.019}, "spin_in_its_sphere_in_HSE06": {"s": 0.002, "p": 0.008}, "isotropic_a_MHz": {"PBEsol": -9.94, "PBEsol on the mesh": -15.8}, "axial_b_MHz": {"HSE06": -2.76, "DD-PBE0": -2.85, "r²SCAN": -2.87, "PBEsol": -2.91, "PBEsol on the mesh": -2.58}, "principal_values_in_HSE06_MHz": [-17.8, -9.58, -9.47], "axis_of_b_in_HSE06": "0.58 -0.48 0.66"}, {"nucleus": "²⁹Si", "count": 2, "place_Å": "-2.00 -1.64 -0.43", "from_the_nearest_atom_with_the_most_spin_Å": 3.67, "neighbours": "3 Si at 2.36 to 2.50 Å", "spin_on_each_atom": {"HSE06": 0.02, "DD-PBE0": 0.021, "r²SCAN": 0.018, "PBEsol": 0.022, "PBEsol on the mesh": 0.024}, "spin_in_its_sphere_in_HSE06": {"s": 0.001, "p": 0.002, "d": 0.002}, "isotropic_a_MHz": {"HSE06": -13.3, "DD-PBE0": -14.2, "r²SCAN": -18.0, "PBEsol": -17.6, "PBEsol on the mesh": -18.6}, "axial_b_MHz": {"HSE06": -1.2, "DD-PBE0": -1.24, "r²SCAN": -1.13, "PBEsol": -1.45, "PBEsol on the mesh": -1.2}, "principal_values_in_HSE06_MHz": [-15.7, -12.7, -11.5], "axis_of_b_in_HSE06": "0.60 0.48 0.64"}, {"nucleus": "²⁹Si", "count": 1, "place_Å": "-0.61 -6.02 6.02", "from_the_nearest_atom_with_the_most_spin_Å": 5.92, "neighbours": "4 Si at 2.36 Å", "spin_on_each_atom": {"HSE06": 0.016, "DD-PBE0": 0.016, "r²SCAN": 0.016, "PBEsol": 0.016, "PBEsol on the mesh": 0.017}, "spin_in_its_sphere_in_HSE06": {"s": 0.001, "p": 0.006, "d": 0.001}, "isotropic_a_MHz": {"HSE06": -11.4, "DD-PBE0": -11.4, "r²SCAN": -13.0, "PBEsol": -13.3, "PBEsol on the mesh": -14.0}, "axial_b_MHz": {"HSE06": -2.04, "DD-PBE0": -2.06, "r²SCAN": -2.06, "PBEsol": -1.91, "PBEsol on the mesh": -1.88}, "principal_values_in_HSE06_MHz": [-15.5, -9.54, -9.16], "axis_of_b_in_HSE06": "0.45 0.63 -0.63"}], "agreement_between_methods": {"about": "Each is against HSE06. The overlap is 1 − Σ|s − s′|/Σ(|s| + |s′|) over all atoms, and is 1 where their spins are the same. The counts and the mean are over the shells above that have a principal value of 5 MHz or more in HSE06, and the mean is of the changes' sizes, in the principal value whose axis lies nearest to that of HSE06's largest.", "DD-PBE0": {"overlap_of_the_atoms'_spins": 0.95, "shells_with_the_same_sign_of_a": "8 of 8", "same_strongest_shell": false, "mean_change_in_the_largest_principal_value_percent": 6}, "r²SCAN": {"overlap_of_the_atoms'_spins": 0.96, "shells_with_the_same_sign_of_a": "8 of 8", "same_strongest_shell": false, "mean_change_in_the_largest_principal_value_percent": 12}, "PBEsol": {"overlap_of_the_atoms'_spins": 0.86, "shells_with_the_same_sign_of_a": "8 of 8", "same_strongest_shell": false, "mean_change_in_the_largest_principal_value_percent": 18}}, "host_crystal": {"space_group": "Fd-3m", "primitive_cell_Å": ["0.0000 2.7221 -2.7221", "-2.7221 -2.7221 0.0000", "0.0000 2.7221 2.7221"], "supercell_matrix": [[-3, -6, -3], [-3, 0, 3], [-3, 0, -3]], "nearest_image_Å": 16.3}, "run_times": ["a rough start in PBEsol or PBEsol+U, an HSE06 relaxation, and the couplings in HSE06 and then in the three other methods, and in PBEsol on a mesh, in VASP (215 atoms): 5,657 s on 32 vCPUs (AMD EPYC).", "a rough start in PBEsol or PBEsol+U and an HSE06 relaxation of the other state, in VASP (215 atoms): 3,908 s on 32 vCPUs (AMD EPYC)."]}